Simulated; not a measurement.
{"formula": "CaMn2P2", "space_group": "I4/mmm", "property": "infrared spectrum", "method": {"name": "r²SCAN+U (U = 1.7 eV on Mn), from the harmonic vibrations at Γ and the Born charges, with those charges from Berry phases, and with the electronic permittivity in HSE06", "program": "dft", "known_error": "In our tests of r²SCAN on 200 measured infrared and Raman lines of 41 crystals, half of the frequencies were within 1.6% and nine in ten within 7%, soft ones worst, but no intensity was compared with a measurement; none of those tests was on a magnet or was in r²SCAN+U."}, "notes": ["By symmetry, the optical modes are A1g + B1g + 2Eg, seen in Raman spectra alone; and 2A2u + 2Eu, seen in infrared spectra alone.", "Only a few kinds of bond are examined in naming a mode's motion, so it may also stretch others.", "The lines are at their harmonic, transverse frequencies. Stability away from Γ wasn't calculated. Intensities are areas, averaged over directions and for a mole of the formula as it's written. A relative one has the largest as 100, and is null where symmetry forbids the line. Brackets give the direction of the field that is absorbed. Only the main shares of the kinetic energy are given.", "The remaining notes are on the crystal's structure and ground state.", "r²SCAN can choose the wrong magnetic order, or give one to a crystal that really has none."], "caution": "Some of these results are doubtful; see the notes after them.", "values": {"infrared_active_lines": 4, "strongest_line_cm-1": 273, "its_intensity_km_per_mol": 1145, "total_intensity_km_per_mol": 2301, "highest_polar_longitudinal_frequency_cm-1": 327, "lines": [{"frequency_cm-1": 56, "symmetry": "Eu (⊥ c)", "relative_intensity": 45, "raman_active": false, "kinetic_energy": "Ca 81%"}, {"frequency_cm-1": 128, "symmetry": "A2u (∥ c)", "relative_intensity": 43, "raman_active": false, "kinetic_energy": "Ca 80%"}, {"frequency_cm-1": 153, "symmetry": "B1g", "relative_intensity": null, "raman_active": true, "kinetic_energy": "Mn 100%"}, {"frequency_cm-1": 173, "symmetry": "Eg", "relative_intensity": null, "raman_active": true, "kinetic_energy": "P 55%, Mn 45%"}, {"frequency_cm-1": 273, "symmetry": "Eu (⊥ c)", "relative_intensity": 100, "raman_active": false, "kinetic_energy": "P 65%, Mn 35%", "motion": "stretches Mn–P"}, {"frequency_cm-1": 284, "symmetry": "Eg", "relative_intensity": null, "raman_active": true, "kinetic_energy": "Mn 55%, P 45%", "motion": "stretches Mn–P"}, {"frequency_cm-1": 292, "symmetry": "A1g", "relative_intensity": null, "raman_active": true, "kinetic_energy": "P 100%", "motion": "stretches Mn–P"}, {"frequency_cm-1": 304, "symmetry": "A2u (∥ c)", "relative_intensity": 14, "raman_active": false, "kinetic_energy": "P 58%, Mn 41%", "motion": "stretches Mn–P"}]}, "structure": {"cell": {"a": 3.898, "c": 12.03}, "sites": [["Ca", "2a", 0, 0, 0], ["Mn", "4d", 0, 0.5, 0.25], ["P", "4e", 0, 0, 0.3664]], "relaxed_in": "r²SCAN", "starting_structure": "a calculated one from the Open Quantum Materials Database"}, "ground_state": {"method": "r²SCAN", "program": "dft", "energy_above_hull_meV_per_atom": 68, "magnetic_order": "antiferromagnetic"}, "notes_on_the_results": {"notes": ["Those differ slightly, which adds to the error of any difference between the runs, and can by itself fail a check.", "In r²SCAN the gap is under 0.3 eV, so the crystal was relaxed again in r²SCAN+U, with a U of 1.7 eV on Mn. These results are for that crystal, and the structure that is given is the one from which it began. The new cell is 7.2% larger, and its gap on the k-mesh is 0.60 eV. The field's first k-mesh was too coarse, so HSE06's response is from a finer one. In our tests HSE06's electronic permittivity was 5% below the measured one in MnO, and 7 to 25% below PBEsol+U's in four oxides.", "The Born charges, as means over directions and each element's atoms, are 3.22 for Ca, 1.07 for Mn and −2.68 for P. A line's dipole needn't follow from the mean Born charges, since their principal values run from 0.34 to 1.44 for Mn.", "The remaining notes are on the crystal's structure and ground state.", "The crystal lies 68 meV per atom above another structure of this formula, one from the Materials Project in space group P-3m1.", "Calculated moments can open a gap as narrow as this crystal's in one that is really a metal, as r²SCAN's do in TaSe₂, though a real gap may also be wider."]}, "run_times": {"this_property": ["r²SCAN+U single point, 3 runs (5 atoms, spin-polarised): from 7 s (100 k-points) to 24 s (512 k-points) on 4 vCPUs, summing to 48 s.", "r²SCAN+U relaxation (5 atoms, 243 k-points, spin-polarised, 5 steps): 9 s on 4 vCPUs (AMD EPYC).", "r²SCAN+U single point with band energies, 3 runs (5 atoms, 400 k-points, spin-polarised): from 7 s (bands at 16 k-points) to 28 s (bands at 128 k-points) on 4 vCPUs (AMD EPYC), summing to 53 s.", "r²SCAN+U finite-difference Γ-point phonons with their ground state, 2 runs (5 atoms, spin-polarised): 48 s (243 k-points) and 2.1 min (972 k-points) on 16 vCPUs (AMD EPYC).", "r²SCAN+U single point with Berry-phase polarisation, 5 runs (5 atoms, 10×10×10 k-mesh, spin-polarised): 27 to 70 s each on 4 vCPUs, summing to 4.3 min.", "r²SCAN+U single point with Berry-phase polarisation, 3 runs (5 atoms, 10×10×10 k-mesh, spin-polarised): 16 to 25 s each on 16 vCPUs (AMD EPYC), summing to 62 s.", "HSE06 single point (5 atoms, 100 k-points, spin-polarised): 17 s on 16 vCPUs (AMD EPYC).", "HSE06 DFPT permittivity and Born charges with their ground state (5 atoms, 100 k-points, spin-polarised): 7.6 min on 16 vCPUs (AMD EPYC).", "PBEsol+U single point, 4 runs (5 atoms, spin-polarised): from 4 s (75 k-points, light settings) to 9 s (100 k-points) on 4 vCPUs (Intel Xeon), summing to 27 s.", "PBEsol+U search for the lowest filling of the orbitals (5 atoms, 32 k-points, spin-polarised, light settings): 3 s on 4 vCPUs (AMD EPYC).", "PBEsol+U single point with band energies, 2 runs (5 atoms, 400 k-points, spin-polarised): 10 s (bands at 27 k-points) and 14 s (bands at 128 k-points) on 4 vCPUs (Intel Xeon).", "HSE06 DFPT permittivity and Born charges with their ground state (5 atoms, 432 k-points, further k-points of its own for the field's response, spin-polarised): 6.0 min on 32 vCPUs (Intel Xeon).", "Together these used 6.8 vCPU-hours."]}}